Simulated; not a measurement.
{"formula": "NaInThCl6", "space_group": "P-31c", "property": "Bader charges", "method": {"name": "r²SCAN+rVV10, with Bader's analysis of the density", "program": "our DFT code", "known_error": "In our tests on over 100 crystals, our DFT code's and VASP's mean charges of an element differed by 0.01 e in the median, and by about 0.3 e at most, in perchlorates, where our DFT code's match a calculation with all the electrons."}, "notes": ["A Bader charge is not an oxidation state: in a salt it's usually smaller, and in an alloy it also counts how the atoms share the space.", "Our own script averages the atoms' charges, and gives any maximum of the density on a bond between two like atoms of a non-metal or metalloid to those atoms.", "The values leave out spin–orbit coupling.", "The remaining notes are on the crystal's structure and ground state.", "The gap of a halide in r²SCAN+rVV10 is typically 25 to 35% too narrow, by our tests."], "structure": {"cell": {"a": 7.145, "c": 12.911}, "sites": [["Na", "2c", "1/3", "2/3", 0.25], ["In", "2b", 0, 0, 0], ["Th", "2d", "2/3", "1/3", 0.25], ["Cl", "12i", 0.0089, 0.3731, 0.6313]], "relaxed_in": "r²SCAN+rVV10", "starting_structure": "a calculated one from the Alexandria database"}, "values": {"mean_charges_e": {"Na": 0.88, "In": 0.85, "Th": 2.62, "Cl": -0.73}, "mean_basin_volumes_Å3": {"Na": 9.1, "In": 31.4, "Th": 20.2, "Cl": 36.2}}, "ground_state": {"method": "r²SCAN+rVV10", "program": "our DFT code", "energy_above_hull_meV_per_atom": 57, "magnetic_order": "none"}, "notes_on_the_results": {"notes": ["The basins leave out 3% of the cell, where the density is under 0.001 electrons per bohr³."]}, "run_times": {"this_property": ["Our DFT code, r²SCAN+rVV10 single point with Bader charges (18 atoms, 75 k-points): 14 s on 16 vCPUs (Intel Xeon)."]}}